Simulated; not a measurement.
{"material": "amorphous Si₆₅B₁₇Al₁₀Li₈ oxide", "family": "silicate glasses and oxynitrides", "design": {"base": "Si", "second": "B", "second_percent": 17, "third": "Al", "third_percent": 10, "fourth": "Li", "fourth_percent": 8, "nitrogen": 0}, "nominal_atomic_percent": {"Al": 3.64, "B": 6.19, "Li": 2.91, "O": 63.57, "Si": 23.68}, "method": "One cell of this glass, which learned potentials quenched from the melt and DFT then relaxed. One cell's values scatter about the glass's. Springs kept the hot anions from pairing. So fast a quench leaves more disorder than a real glass has, and the composition may really crystallise or unmix. VASP then calculated the cells in r²SCAN+rVV10 at one k-point, without spin. A cell counts as relaxed if no force is over 0.15 eV/Å. A learned potential proposes how the ions follow a strain or a field, and directions in which it slides are pinned. That can leave one cell's modulus a fifth too high. The moduli are Voigt's averages, an upper bound. Neighbours are counted within 1.32 times the cation's usual distance to its three nearest anions, and their means are over the cations. The mean bond length averages each kind of bond's median. The formation energy is from the elements' crystals and molecules, whose runs had their own cutoff and k-meshes, with no correction. The electrons' responses are plain r²SCAN's. The spectrum is of independent electrons on a finer mesh, with the empty bands raised by HSE06's shift. Tauc's line is fitted where α is 30,000 to 200,000 per cm, and no gap is given where it ends well below the cells' lowest transitions. The index is at 633 nm, from ε∞ in a finite field, with that spectrum's dispersion.", "check_against_measurements": {"summary": "Against measurements on dense films and bulk glasses of oxides and oxynitrides, this method's mean error, and its root-mean-square error in a change, were: density 1% low and 5% (45 cases); Young's modulus 18% low and 21% (29 cases); index 1% high and 3% (34 cases); dielectric constant κ 3% low and 37% (76 cases); Tauc gap 13% low and 23% (31 cases, and 1 with no value). Over amorphous materials of all sorts, they were 1% high and 2% for 50 bond lengths, and 1% high and 13% for 53 coordination numbers. No formation energy or thermal conductivity was compared.", "properties": {"density": {"bar": "met", "least_change_taken_as_resolved": "12%"}, "Young's modulus": {"bar": "missed, with an error in a change of 21% (23% among films), against a bar of 11% and 64% for predicting no change", "least_change_taken_as_resolved": "26%"}, "refractive index": {"bar": "missed, with an error in a change of 4.1% among films, against a bar of 3.5% and 19% for predicting no change", "least_change_taken_as_resolved": "7%"}, "dielectric constant κ": {"bar": "missed, with an error in a change of 37% (45% among films), against a bar of 15% and 90% for predicting no change", "least_change_taken_as_resolved": "57%"}, "Tauc gap": {"bar": "missed, with an error in a change of 23%, against a bar of 9% and 39% for predicting no change", "least_change_taken_as_resolved": "26%"}, "mean bond length": {"bar": "missed, with an error in a change of 2.7% among films, against a bar of 2% and 22% for predicting no change", "least_change_taken_as_resolved": "4%"}, "mean coordination number": {"bar": "missed, with an error in a change of 13% (15% among films), against a bar of 10% and 69% for predicting no change", "least_change_taken_as_resolved": "17%"}}}, "atoms_in_the_cell": {"Al": 4, "B": 6, "Li": 2, "O": 62, "Si": 23}, "density_g_per_cm3": 2.148, "youngs_modulus_gpa": 60.594, "mean_coordination": 3.771, "mean_bond_length_angstrom": 1.627, "formation_energy_ev_per_atom": -2.856, "bulk_modulus_gpa": 39.875, "shear_modulus_gpa": 24.301, "failures": [], "structure_from_the_learned_potential": {"cubic_cell_side_angstrom": 11.229, "positions_angstrom": {"Al": [[0.217, 3.933, 4.683], [7.403, 10.815, 0.429], [0.477, 2.765, 10.436], [2.167, 0.079, 10.251]], "B": [[8.462, 1.17, 1.635], [6.349, 10.167, 9.044], [3.86, 1.727, 8.249], [7.505, 9.42, 2.585], [10.567, 6.024, 8.298], [2.822, 8.861, 2.335]], "Li": [[1.83, 6.922, 7.418], [5.368, 8.3, 0.887]], "O": [[1.31, 9.976, 9.442], [8.775, 7.008, 2.888], [9.773, 6.799, 7.509], [5.983, 5.277, 10.833], [6.729, 10.848, 10.131], [3.511, 4.56, 10.629], [7.877, 1.869, 8.392], [3.393, 2.514, 7.188], [2.276, 9.956, 2.904], [7.374, 3.252, 4.099], [3.068, 1.035, 9.095], [2.458, 5.658, 1.504], [9.138, 2.014, 2.38], [4.006, 7.069, 11.201], [3.073, 4.799, 5.713], [10.328, 5.91, 9.648], [1.355, 3.63, 3.432], [0.493, 5.462, 7.785], [1.09, 3.12, 8.888], [9.974, 2.366, 10.457], [0.827, 3.371, 6.211], [0.664, 0.946, 10.854], [10.575, 6.47, 1.007], [10.556, 8.417, 10.265], [9.17, 0.298, 0.654], [9.012, 4.527, 2.312], [0.575, 7.714, 6.017], [3.479, 2.481, 4.502], [9.315, 8.29, 5.348], [4.86, 6.727, 4.671], [7.163, 0.859, 1.598], [9.968, 3.585, 7.874], [1.386, 6.834, 10.586], [2.086, 8.217, 1.419], [9.907, 3.21, 4.514], [3.049, 11.019, 0.545], [6.005, 7.769, 6.91], [6.54, 10.733, 7.81], [2.158, 1.265, 2.611], [4.732, 6.422, 8.845], [8.817, 9.516, 3.007], [7.288, 6.829, 9.162], [4.195, 8.607, 2.523], [10.568, 9.24, 7.689], [5.242, 1.688, 8.383], [3.501, 3.341, 1.908], [6.687, 1.534, 6.097], [7.146, 9.298, 1.262], [7.69, 3.892, 6.753], [3.4, 7.347, 6.431], [11.118, 8.076, 3.515], [2.223, 6.832, 4.145], [5.753, 8.922, 9.214], [10.004, 10.876, 9.584], [6.534, 9.455, 3.533], [8.206, 6.078, 0.344], [1.281, 3.589, 0.436], [4.619, 9.368, 5.107], [4.496, 11.136, 2.892], [7.974, 4.315, 9.409], [11.102, 5.65, 4.577], [5.352, 3.745, 5.751]], "Si": [[4.842, 7.93, 5.818], [0.345, 3.769, 7.653], [10.988, 9.622, 9.228], [9.147, 5.985, 1.67], [0.645, 7.015, 4.502], [10.229, 0.805, 10.68], [4.548, 5.754, 10.33], [2.607, 2.716, 3.153], [6.823, 3.103, 5.621], [5.96, 7.476, 8.505], [3.801, 3.311, 5.843], [8.402, 3.397, 8.134], [9.509, 8.22, 3.705], [2.683, 4.204, 0.81], [7.464, 5.589, 10.224], [6.592, 1.142, 7.682], [10.985, 6.927, 10.736], [4.943, 9.725, 3.544], [2.999, 0.007, 2.141], [8.841, 3.289, 3.369], [10.308, 8.053, 6.622], [3.361, 6.254, 5.139], [2.466, 6.938, 0.559]]}}, "structure_relaxed_by_dft": {"cubic_cell_side_angstrom": 11.214, "positions_angstrom": {"Al": [[0.217, 3.937, 4.679], [7.394, 10.78, 0.419], [0.477, 2.753, 10.425], [2.167, 0.075, 10.239]], "B": [[8.424, 1.161, 1.638], [6.338, 10.15, 9.024], [3.86, 1.716, 8.24], [7.501, 9.404, 2.576], [10.558, 6.006, 8.287], [2.806, 8.85, 2.337]], "Li": [[1.838, 6.924, 7.438], [5.363, 8.279, 0.886]], "O": [[1.313, 9.959, 9.434], [8.76, 7.013, 2.884], [9.766, 6.771, 7.485], [5.974, 5.262, 10.814], [6.715, 10.835, 10.112], [3.502, 4.544, 10.62], [7.886, 1.86, 8.376], [3.394, 2.522, 7.192], [2.254, 9.949, 2.901], [7.368, 3.272, 4.096], [3.073, 1.027, 9.094], [2.449, 5.65, 1.504], [9.099, 2.016, 2.368], [4.002, 7.059, 11.188], [3.068, 4.803, 5.709], [10.311, 5.897, 9.638], [1.361, 3.649, 3.429], [0.516, 5.457, 7.788], [1.094, 3.105, 8.88], [9.959, 2.364, 10.436], [0.833, 3.368, 6.2], [0.659, 0.941, 10.841], [10.57, 6.46, 1.011], [10.538, 8.408, 10.26], [9.14, 0.302, 0.639], [9.016, 4.527, 2.316], [0.579, 7.703, 6.007], [3.467, 2.478, 4.506], [9.304, 8.286, 5.337], [4.859, 6.723, 4.661], [7.133, 0.817, 1.613], [9.964, 3.605, 7.864], [1.386, 6.821, 10.557], [2.076, 8.202, 1.418], [9.908, 3.184, 4.502], [3.038, 11.009, 0.549], [6.012, 7.751, 6.898], [6.552, 10.707, 7.785], [2.139, 1.271, 2.617], [4.719, 6.405, 8.829], [8.814, 9.518, 2.993], [7.28, 6.824, 9.156], [4.184, 8.606, 2.525], [10.559, 9.212, 7.686], [5.247, 1.668, 8.358], [3.5, 3.332, 1.908], [6.695, 1.537, 6.079], [7.143, 9.265, 1.25], [7.681, 3.892, 6.75], [3.399, 7.35, 6.427], [11.11, 8.073, 3.5], [2.223, 6.834, 4.132], [5.723, 8.91, 9.195], [9.989, 10.861, 9.562], [6.526, 9.449, 3.522], [8.196, 6.072, 0.351], [1.267, 3.581, 0.444], [4.611, 9.367, 5.108], [4.477, 11.136, 2.899], [7.969, 4.305, 9.404], [11.083, 5.647, 4.572], [5.343, 3.749, 5.747]], "Si": [[4.842, 7.926, 5.812], [0.36, 3.77, 7.645], [10.976, 9.604, 9.218], [9.139, 5.985, 1.673], [0.645, 7.011, 4.49], [10.208, 0.801, 10.661], [4.537, 5.741, 10.316], [2.601, 2.718, 3.156], [6.815, 3.111, 5.613], [5.947, 7.462, 8.495], [3.792, 3.316, 5.844], [8.4, 3.394, 8.127], [9.503, 8.225, 3.696], [2.674, 4.193, 0.813], [7.457, 5.582, 10.217], [6.602, 1.132, 7.662], [10.97, 6.916, 10.722], [4.937, 9.724, 3.544], [2.982, 0.014, 2.146], [8.833, 3.288, 3.365], [10.295, 8.036, 6.608], [3.356, 6.256, 5.131], [2.459, 6.929, 0.553]]}}, "run_times": ["melt and quench on the learned potential PET-MAD-S 1.6 (with VASP's single points, to correct its pressure), 6 runs (97 to 104 atoms): 7,291 to 8,956 s each on 4 vCPUs (AMD EPYC).", "r²SCAN+rVV10 relaxation in VASP, 6 runs (97 to 104 atoms): 256 to 687 s each on 16 vCPUs (AMD EPYC, Intel Xeon).", "r²SCAN response to a field in VASP, 4 runs (99 to 104 atoms): 1,018 to 2,425 s each on 16 vCPUs (AMD EPYC, Intel Xeon).", "r²SCAN+rVV10 force constants in VASP, 4 runs (99 to 104 atoms): 463 to 739 s each on 16 vCPUs (AMD EPYC).", "r²SCAN+rVV10 elastic constants in VASP, 6 runs (97 to 104 atoms): 584 to 1,148 s each on 16 vCPUs (AMD EPYC, Intel Xeon).", "HSE06 levels in VASP, 4 runs (99 to 104 atoms): 112 to 179 s each on 16 vCPUs (AMD EPYC, Intel Xeon).", "r²SCAN optical spectrum in VASP, 4 runs (99 to 104 atoms): 391 to 591 s each on 16 vCPUs (AMD EPYC, Intel Xeon).", "r²SCAN response to a field in VASP (again, by damped steps, as the Born charges had missed their sum rule), 2 runs (99 to 104 atoms): 2,072 to 2,526 s each on 16 vCPUs (AMD EPYC)."]}